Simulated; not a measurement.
{"material": "amorphous Mo₅₂W₂₅Ni₁₄Co₉", "nominal_atomic_percent": {"Co": 9.0, "Mo": 52.0, "Ni": 14.0, "W": 25.0}, "how_its_cells_were_made": "The learned potential PET-OMat-S 1.0 cooled 6 melts of about 100 atoms (starting temperature 2300 to 2700 K) at 18 to 61 K/ps, with its pressure corrected to DFT's, to 45% of their starting temperature, and then to 300 K in a few ps. VASP, in r²SCAN at one k-point, with collinear spin from a ferromagnetic start, then relaxed each glass's atoms and volume at 0 K. So fast a quench leaves more disorder than a real glass has, and the composition may really crystallise or unmix.", "cell": "Number 2 of 6. One cell's values scatter about the glass's.", "atoms_in_the_cell": {"Co": 10, "Mo": 53, "Ni": 14, "W": 25}, "structure": {"method": "A learned potential's quench, relaxed in r²SCAN by VASP.", "cubic_cell_side_angstrom": 11.463, "positions_angstrom": {"Co": [[10.78, 2.93, 5.01], [10.03, 2.63, 2.22], [11.38, 10.04, 0.88], [0.77, 0.79, 10.52], [8.41, 4.44, 2.21], [0.64, 7.35, 0.71], [6.58, 6.42, 2.37], [4.46, 9.98, 10.81], [3.32, 10.05, 3.81], [7.55, 2.82, 8.69]], "Mo": [[5.01, 4.11, 5.71], [7.25, 4.57, 4.44], [6.41, 9.79, 9.32], [0.6, 4.68, 9.1], [3.68, 8.21, 8.77], [1.03, 5.27, 4.67], [8.83, 3.54, 6.6], [9.74, 0.95, 11.32], [6.57, 2.06, 6.25], [2.18, 2.71, 9.37], [10.84, 11.19, 8.75], [6.31, 8.24, 0.44], [9.46, 0.98, 6.59], [8.36, 2.25, 4.16], [11.02, 0.88, 4.05], [1.19, 9.2, 7.61], [1.89, 9.99, 10.14], [3.82, 0.77, 10.09], [6.37, 8.23, 7.3], [6.78, 11.15, 0.24], [8.81, 9.99, 10.87], [6.12, 3.93, 1.41], [9.2, 9.32, 7.69], [3.55, 1.62, 6.95], [7.41, 9.07, 2.54], [9.15, 11.35, 2.16], [2.34, 6.07, 2.53], [8.9, 5.08, 9.04], [5.8, 9.54, 4.66], [4.85, 3.38, 8.48], [8.43, 8.76, 5.26], [10.79, 7.46, 5.58], [1.37, 7.19, 9.88], [1.91, 8.69, 2.11], [11.07, 4.71, 6.83], [8.22, 0.44, 9.06], [7.96, 6.09, 0.34], [6.72, 5.01, 7.49], [3.11, 3.67, 4.17], [2.39, 11.03, 1.05], [9.94, 4.92, 4.22], [2.86, 1.18, 3.17], [2.32, 2.12, 0.56], [8.27, 11.19, 4.65], [6.9, 10.87, 6.83], [8.7, 6.94, 3.35], [11.38, 3.09, 0.03], [3.35, 7.89, 0.09], [7.61, 1.97, 1.65], [4.77, 1.44, 1.38], [3.78, 8.71, 6.0], [10.75, 5.25, 1.59], [5.81, 6.9, 9.72]], "Ni": [[1.07, 10.67, 3.33], [4.23, 3.45, 10.98], [10.5, 6.1, 10.73], [5.78, 0.97, 8.46], [11.38, 7.06, 3.08], [6.54, 0.19, 2.95], [1.88, 0.29, 8.34], [6.41, 4.53, 10.28], [4.86, 5.16, 3.3], [3.51, 3.83, 1.8], [3.41, 6.3, 4.93], [5.59, 2.54, 3.64], [1.54, 2.22, 5.12], [0.24, 0.9, 1.62]], "W": [[4.42, 6.18, 7.25], [1.78, 6.64, 7.09], [1.53, 8.41, 4.71], [10.21, 2.61, 9.06], [4.47, 7.73, 2.95], [4.85, 0.47, 4.93], [3.34, 5.42, 9.51], [4.06, 10.58, 7.88], [0.42, 1.98, 7.2], [6.36, 2.02, 10.69], [10.71, 6.99, 8.22], [4.7, 5.85, 0.62], [9.67, 8.02, 1.05], [8.37, 7.62, 9.65], [0.92, 3.35, 2.69], [10.96, 10.37, 5.81], [10.36, 9.38, 3.35], [8.63, 6.36, 6.4], [6.11, 6.85, 4.99], [4.76, 10.23, 1.9], [8.7, 3.57, 11.24], [10.91, 8.83, 10.11], [2.1, 11.17, 5.71], [1.77, 4.99, 0.16], [2.5, 4.13, 6.91]]}}, "density": {"method": "The volume that VASP's r²SCAN gave after the learned potential's quench.", "known_error": "Against 31 measured amorphous metals it was 3% high on average, and its root-mean-square error in a change was 9%.", "g_per_cm3": 12.2}}